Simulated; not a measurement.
{"formula": "TiTa2Nb2", "space_group": "C2/m", "property": "Bader charges", "method": {"name": "r²SCAN, with Bader's analysis of the density", "program": "our DFT code", "known_error": "In our tests on over 100 crystals, our DFT code's and VASP's mean charges of an element differed by 0.01 e in the median, and by about 0.3 e at most, in perchlorates, where our DFT code's match a calculation with all the electrons."}, "notes": ["A Bader charge is not an oxidation state: in a salt it's usually smaller, and in an alloy it also counts how the atoms share the space.", "Our own script averages the atoms' charges, and gives any maximum of the density on a bond between two like atoms of a non-metal or metalloid to those atoms.", "Electrons between the atoms, as in an electride, count as an atom's unless the density has a maximum there.", "The values leave out spin–orbit coupling."], "structure": {"cell": {"a": 13.615, "b": 4.642, "c": 2.851, "beta": 98.08}, "sites": [["Ti", "2a", 0, 0, 0], ["Ta", "4i", 0.2001, 0, 0.7699], ["Nb", "4i", 0.4013, 0, 0.5837]], "relaxed_in": "r²SCAN", "starting_structure": "a calculated one from the Alexandria database"}, "values": {"mean_charges_e": {"Ti": 0.93, "Ta": -0.25, "Nb": -0.22}, "mean_basin_volumes_Å3": {"Ti": 12.1, "Ta": 19.6, "Nb": 19.0}}, "ground_state": {"method": "r²SCAN", "program": "our DFT code", "energy_above_hull_meV_per_atom": 29, "magnetic_order": "none"}, "run_times": {"this_property": ["Our DFT code, r²SCAN single point with Bader charges (5 atoms, 1,008 k-points): 38 s on 4 vCPUs (AMD EPYC)."]}}